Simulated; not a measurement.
{"material": "amorphous Ge₂₅In₂₀As₆Se₄₉", "nominal_atomic_percent": {"As": 6.0, "Ge": 25.0, "In": 20.0, "Se": 49.0}, "how_its_cells_were_made": "A learned potential (a NEP) cooled 6 melts of about 100 atoms (starting temperature 1200 K) at 0.7 K/ps, under 0.3 GPa, and another, PET-MAD, annealed them. VASP, in r²SCAN+rVV10 without spin, then relaxed each glass's atoms and volume at 0 K. The melts were cooled under a load, which was chosen to bring six trial glasses near their measured densities. So fast a quench leaves more disorder than a real glass has, and the composition may really crystallise or unmix.", "cell": "Number 1 of 6. One cell's values scatter about the glass's.", "atoms_in_the_cell": {"As": 6, "Ge": 25, "In": 20, "Se": 49}, "structure": {"method": "A learned potential's quench, last relaxed in r²SCAN+rVV10 by our DFT code.", "cubic_cell_side_angstrom": 13.886, "positions_angstrom": {"As": [[10.94, 2.53, 3.28], [12.66, 7.13, 8.43], [1.19, 4.44, 11.77], [0.64, 0.19, 8.09], [1.2, 7.31, 8.56], [12.45, 13.21, 4.09]], "Ge": [[13.62, 11.32, 5.1], [0.25, 13.69, 2.15], [4.46, 5.16, 9.38], [8.9, 13.2, 9.1], [1.46, 8.64, 10.6], [11.53, 1.66, 1.01], [1.89, 2.11, 11.15], [9.59, 3.89, 11.27], [0.17, 2.04, 0.8], [6.39, 1.64, 0.65], [12.12, 7.21, 10.83], [1.94, 5.17, 9.59], [5.21, 8.82, 9.67], [10.71, 5.94, 12.49], [5.51, 13.02, 0.69], [13.35, 3.14, 3.06], [10.2, 8.3, 13.23], [9.23, 13.37, 6.6], [8.3, 3.36, 7.49], [2.27, 11.67, 5.05], [0.85, 11.64, 8.37], [2.79, 1.44, 8.74], [5.11, 3.31, 2.14], [13.33, 0.81, 5.94], [8.4, 10.96, 6.21]], "In": [[5.29, 12.27, 7.75], [9.07, 8.67, 2.67], [13.11, 7.56, 2.06], [10.26, 4.81, 2.18], [1.62, 7.98, 5.66], [12.39, 0.97, 9.56], [2.3, 5.8, 2.8], [6.03, 5.79, 2.66], [8.78, 9.26, 9.54], [5.61, 0.04, 11.68], [5.8, 0.08, 4.33], [1.99, 12.83, 12.62], [12.43, 4.45, 8.17], [8.58, 6.64, 5.77], [3.39, 5.4, 12.97], [8.6, 12.68, 2.15], [9.36, 0.03, 12.44], [2.41, 10.63, 1.66], [6.95, 6.71, 13.04], [5.13, 4.0, 5.72]], "Se": [[6.13, 10.28, 6.31], [12.22, 5.39, 0.42], [10.89, 12.86, 10.47], [5.51, 3.33, 8.21], [0.22, 11.72, 0.55], [3.59, 8.18, 11.53], [10.51, 6.8, 3.89], [4.83, 7.12, 0.61], [11.98, 3.43, 10.6], [2.87, 3.78, 1.26], [10.91, 9.41, 11.12], [7.71, 4.15, 5.12], [3.28, 9.8, 4.0], [3.93, 6.14, 4.79], [7.76, 1.24, 2.72], [3.29, 1.31, 12.93], [9.56, 10.93, 3.97], [7.43, 11.47, 9.89], [5.92, 11.82, 2.85], [13.78, 5.49, 3.79], [3.82, 13.11, 9.77], [12.69, 11.06, 7.31], [7.99, 4.96, 0.87], [4.94, 7.03, 8.0], [9.6, 9.0, 7.05], [6.9, 7.9, 4.02], [9.49, 5.45, 8.01], [2.46, 13.16, 2.87], [1.17, 3.81, 7.81], [11.42, 9.35, 1.1], [0.66, 10.95, 10.69], [11.52, 2.05, 7.08], [4.08, 11.26, 13.53], [7.27, 7.36, 10.49], [2.54, 10.32, 7.37], [5.5, 4.6, 11.52], [10.93, 13.22, 0.83], [7.65, 12.22, 13.57], [7.92, 1.15, 10.3], [13.12, 9.1, 4.46], [0.87, 2.31, 4.87], [6.91, 0.35, 6.71], [0.01, 0.68, 11.84], [0.05, 7.71, 12.26], [1.68, 7.86, 1.24], [8.06, 8.94, 0.16], [9.73, 2.43, 13.35], [4.22, 2.19, 4.08], [3.57, 13.41, 6.01]]}}, "density": {"method": "The volume that VASP's r²SCAN+rVV10 gave after the learned potential's quench.", "known_error": "It was about 4% under the measured density in 32 chalcogenide glasses and films.", "g_per_cm3": 5.23}, "thermal_conductivity": {"method": "Calculated by the harmonic theory of Allen and Feldman, in r²SCAN+rVV10 without spin, by our plane-wave PAW DFT code. That relaxed the cell's atoms again at its volume, to 0.003 eV/Å, and found its force constants by perturbation theory, at 300 eV and Γ. They were interpolated to 4×4×4 wavevectors, with the long-ranged forces of the Born charges. A mode's diffusivity sums its couplings to the others by the heat flux, and we gave that sum's delta function a Gaussian's standard deviation of 0.43 meV, which is four spacings of the lower half of the modes. The modes have Bose–Einstein statistics, and the structure is frozen at every temperature. Anharmonicity, the long free paths of sound waves, any electrons' heat and a film's interfaces are left out.", "known_error": "It usually reads low, and it failed its check on changes. For about 35 chalcogenide glasses and films at room temperature, it gave a median of about 0.75 of the measured value, and 0.6 to 1.15 for eight in ten. Most bulk selenides read about 0.7, as did Ge₂Sb₂Te₅, the best-measured film, while one laboratory's films and two Te-rich glasses mostly read high. It followed the changes among bulk Ge–Ga–Se glasses, but among like tellurides it did worse than assuming none. Other temperatures are unchecked, and many such glasses soften or crystallise below 600 K.", "at_300_k_w_per_m_k": 0.208, "along_x_y_and_z_at_300_k_w_per_m_k": [0.2, 0.187, 0.236], "by_temperature_w_per_m_k": {"100 K": 0.182, "150 K": 0.196, "200 K": 0.203, "250 K": 0.206, "300 K": 0.208, "400 K": 0.209, "500 K": 0.21, "600 K": 0.211}}, "dielectric_response": {"method": "Perturbation theory in r²SCAN+rVV10 by our DFT code, on one shifted k-point, with the ions' part from the harmonic modes at Γ. One soft mode can dominate that part in a cell.", "known_error": "These weren't checked against measurements, and defect levels in a quenched cell's gap can inflate them. In 99 chalcogenide cells the electronic constant was a median 6% above that of a method in VASP, and the static one 9%. In this cell, the program warned that the k-points may be too few for this response.", "electronic_dielectric_constant": 10.9, "static_dielectric_constant": 19.6, "mean_born_charges_e": {"As": -0.6, "Ge": 1.81, "In": 3.09, "Se": -2.11}}, "run_times": ["r²SCAN+rVV10 relaxation, perturbation theory with a field and Allen–Feldman sums in our DFT code (100 atoms): 1,080 s on 16 vCPUs (AMD EPYC)."]}